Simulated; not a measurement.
{"formula": "InIr4Se8", "space_group": "F-43m", "property": "orbital make-up of the electronic states", "method": {"name": "r²SCAN, with Löwdin's projections of the states", "program": "our DFT code", "known_error": "In our tests on 61 crystals, our DFT code and VASP agreed within 0.05 eV on a centre and 1 point on a share nine times in ten, but another choice of orbitals often changes a share by 10 to 60% of itself, and typically moves a centre by 0.1 eV, or by 0.3 for an early metal's d and 0.7 for a metal's p."}, "notes": ["Our DFT code projects the states on free atoms' orbitals, made orthogonal by Löwdin's method, and our own script averages over energy, so counts and shares are approximate.", "A shell's centre is the mean energy of the middle 80% of its filled states, over all its element's atoms, and its marks are the means around their 10% and 90% points. Its count includes its share of the bonds, so a formally empty shell has one too.", "Energies are from the Fermi level, and states are counted down to −12 eV, or −17 for In 5s, In 5p and Se 4p. A shell may have gaps between its marks, so its centre is a mean and needn't be a level. Weight in a distant band can pull a mark far out, and the centre too.", "Densities of states are of both spins, and are converged to about 5%, except beside narrow peaks and in dips. Those at the Fermi level are averaged over about 0.1 eV, so beside a steep edge they take in its tail.", "The rest of the states lies in shells that aren't named, such as most elements' outer s, or in no orbital, as between the atoms. Most metals' empty p shells aren't projected on, so their neighbours' counts and shares take in part of that weight.", "These states are calculated without spin–orbit coupling, which would split In 5p, Ir 5d and Se 4p."], "values": {"filled_shells": {"In 5s": {"electrons_per_atom": 1.1, "centre_eV": -5.98, "lower_mark_eV": -12.2, "upper_mark_eV": -1.5}, "In 5p": {"electrons_per_atom": 1.5, "centre_eV": null, "lower_mark_eV": null, "upper_mark_eV": -1.0}, "Ir 5d": {"electrons_per_atom": 7.7, "centre_eV": -2.49, "lower_mark_eV": -5.1, "upper_mark_eV": -0.6}, "Se 4p": {"electrons_per_atom": 4.3, "centre_eV": -3.56, "lower_mark_eV": -5.9, "upper_mark_eV": -0.7}}, "states_at_the_fermi_level_per_eV_per_atom": 0.64, "mean_states_per_eV_per_atom_in_ranges_from_the_fermi_level": {"−1.5 to 0 eV": 1.06, "−0.3 to 0 eV": 0.76, "0 to 0.3 eV": 0.26, "0 to 1.5 eV": 0.086}, "shares_at_the_fermi_level_percent": {"Se 4p": 50, "Ir 5d": 46, "the rest": 3}, "states_at_the_fermi_level_per_eV_per_atom_of_its_element": {"In 5s": 0.003, "In 5p": 0.018, "Ir 5d": 0.96, "Se 4p": 0.52}}, "structure": {"cell": {"a": 10.631}, "sites": [["In", "4a", 0, 0, 0], ["Ir", "16e", 0.3788, 0.3788, 0.3788], ["Se", "16e", 0.1422, 0.1422, 0.1422], ["Se", "16e", 0.6112, 0.6112, 0.6112]], "relaxed_in": "r²SCAN", "starting_structure": "a calculated one from the Alexandria database"}, "ground_state": {"method": "r²SCAN", "program": "our DFT code", "energy_above_hull_meV_per_atom": 35, "magnetic_order": "none"}, "notes_on_the_results": {"notes": ["Part of In 5p lies far down, among the s bands, which pull its lower mark down to −14.0 eV, and can pull its centre too, which comes out at −5.82 eV, so neither is given as a value.", "Within 1.5 eV of the Fermi level the density of states, per eV and atom and averaged over about 0.1 eV, is highest (1.83) at −1.20 eV. It stays above half of that from −1.63 to −0.93 eV, which reaches beyond those 1.5 eV. Unaveraged, it is under 0.002, as in a gap or a very light band, from about +0.13 to +0.83 eV.", "The remaining notes are on the crystal's structure and ground state.", "The ground state's Fermi level lies about 0.1 eV below a gap of about 0.7 eV, with 1 hole between them for every 13 atoms."]}, "run_times": {"this_property": ["Our DFT code, r²SCAN single point with density of states (13 atoms, 6×6×6 k-mesh, 11×11×11 k-mesh for the density of states): 52 s on 16 vCPUs (Intel Xeon)."]}}